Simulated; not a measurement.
{"formula": "Sc3Cu2Au", "space_group": "P-3m1", "property": "electric field gradients and quadrupole couplings", "method": {"name": "r²SCAN", "program": "dft", "known_error": "These runs use's own PAW data, which differ from the ground state's."}, "notes": ["The gradients are for atoms at rest. Vzz is the tensor's principal value of largest size. A coupling is the size of eQVzz/h, for the isotope's tabulated quadrupole moment Q (Stone, IAEA, INDC(NDS)-0833, 2021). A site's number counts its element's sites in the structure's order.", "Spin–orbit coupling is left out, which can move the gradients at and beside Au. In our tests it moved some heavy elements' by next to nothing, and Bi's in Bi₂Se₃ by over half."], "caution": "Some of these results are doubtful; see the notes after them.", "structure": {"cell": {"a": 4.652, "c": 11.415}, "sites": [["Sc", "2c", 0, 0, 0.2436], ["Sc", "2d", "1/3", "2/3", 0.0786], ["Sc", "2d", "1/3", "2/3", 0.5841], ["Cu", "1a", 0, 0, 0], ["Cu", "1b", 0, 0, 0.5], ["Cu", "2d", "1/3", "2/3", 0.8379], ["Au", "2d", "1/3", "2/3", 0.3321]], "relaxed_in": "r²SCAN", "starting_structure": "a calculated one from the Alexandria database"}, "values": {"sites": {"Sc1": {"Vzz_1e21_V_per_m2": 0.34, "asymmetry": 0.0, "isotope": "45Sc", "quadrupole_coupling_size_MHz": 1.8, "highest_NQR_line_MHz": 0.385}, "Sc2": {"Vzz_1e21_V_per_m2": -0.44, "asymmetry": 0.0, "isotope": "45Sc", "quadrupole_coupling_size_MHz": 2.35, "highest_NQR_line_MHz": 0.505}, "Sc3": {"Vzz_1e21_V_per_m2": 0.19, "asymmetry": 0.0, "isotope": "45Sc", "quadrupole_coupling_size_MHz": 0.985, "highest_NQR_line_MHz": 0.211}, "Cu1": {"Vzz_1e21_V_per_m2": 0.38, "asymmetry": 0.0, "isotope": "63Cu", "quadrupole_coupling_size_MHz": 2.04, "highest_NQR_line_MHz": 1.02}, "Cu2": {"Vzz_1e21_V_per_m2": -0.38, "asymmetry": 0.0, "isotope": "63Cu", "quadrupole_coupling_size_MHz": 2.03, "highest_NQR_line_MHz": 1.01}, "Cu3": {"Vzz_1e21_V_per_m2": 0.4, "asymmetry": 0.0, "isotope": "63Cu", "quadrupole_coupling_size_MHz": 2.1, "highest_NQR_line_MHz": 1.05}, "Au": {"Vzz_1e21_V_per_m2": -0.51, "asymmetry": 0.0, "Vzz_axis": "along c (towards a neighbouring Sc)", "isotope": "197Au", "quadrupole_coupling_size_MHz": 6.76, "highest_NQR_line_MHz": 3.38}}}, "ground_state": {"method": "r²SCAN", "program": "dft", "energy_above_hull_meV_per_atom": 12, "magnetic_order": "none"}, "notes_on_the_results": {"notes": ["At Au, a coarser mesh of k-points changes the gradient by 20%.", "By Löwdin's projections in the DFT code, Au's d orbitals hold 9.55 electrons, and dxy + dx²−y² − (dxz + dyz)/2 − dz² is 0.00, with z along the axis of Vzz. These counts move charge from anions to cations, so they compare only between sites with like neighbours, and to about 0.03 electron. A positive imbalance makes Vzz more positive, but uneven p orbitals, which aren't counted, often outweigh it.", "The gradient at Au is less sure than the known error says. Those of linear gold(I) were 11 to 38% too small, and those of square-planar gold(III) up to 1.9 mm/s off, most of all where the measured one is near zero.", "At Sc1, Sc2, Sc3, Cu1, Cu2 and Cu3, a coarser mesh of k-points may change the gradient by up to a quarter, or by 0.04 × 10²¹ V/m² where it is small."]}, "run_times": {"this_property": ["r²SCAN single point with electric field gradients (12 atoms, 1,125 k-points): 52 s on 4 vCPUs (Intel Xeon).", "r²SCAN single point with electric field gradients on a coarser k-mesh as a check (12 atoms, 540 k-points): 85 s on 4 vCPUs (Intel Xeon).", "r²SCAN single point (12 atoms, 540 k-points): 64 s on 4 vCPUs (Intel Xeon).", "Together these used 13 vCPU-minutes."]}}